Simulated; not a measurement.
{"formula": "CdSnSb2", "space_group": "I-42d", "property": "plasma frequency and Fermi velocity", "method": {"name": "r²SCAN+rVV10", "program": "The DFT code and BoltzTraP2 26.3.1", "known_error": "In our tests on 28 metals, its plasma frequencies missed the measured ones by 13% in the median and were mostly too high, most of all in the magnets Fe and FeSn, at 1.7 and 2.6 times the measured."}, "caution": "Some of these results are doubtful; see the notes after them.", "structure": {"cell": {"a": 6.531, "c": 12.904}, "sites": [["Cd", "4a", 0, 0, 0], ["Sn", "4b", 0, 0, 0.5], ["Sb", "8d", 0.2481, 0.25, 0.125]], "relaxed_in": "r²SCAN+rVV10", "starting_structure": "a calculated one from the Materials Project"}, "values": {"plasma_frequency_eV": null, "rms_fermi_velocity_1e5_m_per_s": null, "resistivity_times_mean_free_path_1e-16_ohm_m2": null}, "ground_state": {"method": "r²SCAN+rVV10", "program": "dft", "energy_above_hull_meV_per_atom": 0, "magnetic_order": "none"}, "notes_on_the_results": {"notes": ["BoltzTraP2 interpolated the bands from 1221 irreducible k-points. The sums over the Fermi surface are at 300 K, without spin–orbit coupling. The plasma frequency is Drude's, unscreened. All electrons are taken to have one mean free path λ, which isn't calculated. Correlations that make electrons heavier are left out. The figures below failed a check, so they are only a guide, and aren't given as values.", "The plasma frequency is 0.13 eV in the ab plane and 0.14 along c, with a root mean square of 0.14. The root-mean-square velocity is 6.20 × 10⁵ m/s.", "The resistivity times λ is 22000 × 10⁻¹⁶ Ω m² in the ab plane and 21000 along c, with a harmonic mean of 22000. A product of over 999 isn't given as a value, since it is only rough, and the k-mesh's noise can make it far too low.", "With under 0.02 states per eV and atom at the Fermi level the sums are unsure, since the k-meshes may miss or misjudge such small pockets of carriers. The valence and conduction bands overlap by next to nothing, if at all, so the number of carriers depends strongly on the temperature.", "A plasma frequency under 0.2 eV may be mostly the k-mesh's noise.", "The remaining notes are on the crystal's structure and ground state.", "The ground state's bands, in r²SCAN+rVV10, touch or overlap only slightly, and that functional can close a real gap."]}, "run_times": {"this_property": ["r²SCAN+rVV10 single point with band energies (8 atoms, 200 k-points, bands at 30 k-points): 20 s on 4 vCPUs (AMD EPYC).", "r²SCAN+rVV10 single point with band energies, 8 runs (8 atoms, 200 k-points): from 12 s (bands at 84 k-points) to 72 s (bands at 1,221 k-points) on 16 vCPUs (AMD EPYC), summing to 3.4 min.", "BoltzTraP2, band interpolation and Boltzmann transport, 5 runs (8 atoms): from 2 s (5 bands, 180 irreducible k-points) to 12 s (5 bands, 1,221 irreducible k-points) on 4 vCPUs (AMD EPYC), summing to 23 s.", "Together these used 57 vCPU-minutes."]}}